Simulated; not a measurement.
{"formula": "Y5Nb2O12", "space_group": "C2/m", "property": "phonon spectrum", "method": {"name": "harmonic phonons by finite displacements in r²SCAN", "program": "The DFT code for the forces and phonopy 4.13 for the interpolation, with our own scripts for the force constants and sums", "known_error": "In our tests of r²SCAN on magnetic insulators, mostly with a U, the highest optical frequency at Γ, without any longitudinal shift, was typically 1% from the measured one and at worst 35% (17 crystals), and the entropy, which lacks the spins' part, up to 22% too low (4)."}, "notes": ["The force constants are from frozen waves at 8 distinct wavevectors, on a superlattice that is at least 11 Å across.", "Its magnetic state has less symmetry than its space group, as has any distortion that comes with it, which can split modes, and where it makes two kinds of one named point, the softer is listed.", "The LO–TO splitting is from Born charges and ε∞ found by perturbation theory with PBEsol+U, on the crystal as relaxed in PBEsol+U, with a U of 3.5 eV on Nb, so the longitudinal modes and the highest frequency are less sure than the rest.", "The sums over the modes are given whether or not the crystal survives to each temperature, and leave out anharmonicity, thermal expansion and the spins' part.", "An instability between the calculated wavevectors could be missed, as could a weak one to a uniform strain.", "The Debye temperature is that of a Debye spectrum with the same mean frequency, and can lie far from the usual one, which rests on the sound waves.", "The dispersion's lines are in the reciprocal axes of the conventional cell, and run from Γ up to the wave that doubles the primitive cell. A point with * is interpolated, which is least sure for the lowest branches, and can make a real mode imaginary. At ζ = 0 the longitudinal modes have their shift for that direction. The moments make some equivalent directions unlike. Each line is only one of those, and its indices don't say which.", "Wavevectors q are in the reciprocal axes of the conventional cell.", "The remaining notes are on the crystal's structure and ground state.", "r²SCAN can choose the wrong magnetic order, or give one to a crystal that really has none."], "caution": "The crystal's structure or ground state is in some doubt; see the notes after the results.", "values": {"has_imaginary_modes": false, "highest_frequency_cm-1": 763, "optical_frequencies_at_gamma_cm-1": [97, 114, 117, 136, 150, 152, 152, 168, 176, 182, 187, 188, 191, 200, 227, 247, 247, 253, 257, 267, 284, 289, 290, 299, 304, 309, 324, 333, 341, 351, 354, 374, 376, 377, 387, 398, 417, 426, 442, 456, 459, 465, 468, 488, 492, 511, 529, 556, 591, 599, 651, 662, 685, 759], "frequencies_at_zone_boundary_cm-1": {"q = (1/2, 1/2, 1/2)": [54, 94, 109, 111, 117, 125, 131, 143, 146, 155, 160, 174, 178, 183, 198, 200, 205, 220, 224, 248, 251, 253, 279, 291, 292, 306, 309, 325, 328, 343, 352, 352, 361, 369, 371, 385, 387, 402, 409, 416, 425, 437, 440, 446, 450, 468, 485, 494, 525, 536, 550, 602, 611, 618, 680, 706, 718], "q = (1/2, 1/2, 0)": [66, 98, 100, 108, 110, 114, 121, 130, 145, 154, 155, 160, 174, 177, 195, 204, 221, 228, 232, 242, 246, 264, 270, 287, 294, 316, 317, 333, 337, 342, 356, 363, 364, 368, 378, 382, 386, 394, 398, 418, 420, 435, 437, 441, 450, 457, 485, 500, 525, 537, 549, 611, 618, 651, 685, 686, 712], "q = (0, 0, 1/2)": [68, 74, 76, 91, 124, 128, 136, 137, 144, 155, 162, 165, 172, 188, 189, 195, 211, 236, 238, 248, 256, 259, 262, 285, 289, 294, 301, 317, 324, 328, 333, 350, 351, 359, 364, 380, 385, 394, 402, 415, 451, 451, 463, 463, 465, 488, 496, 507, 508, 540, 547, 590, 611, 649, 651, 747, 756], "q = (1, 0, 1/2)": [76, 84, 104, 113, 115, 126, 127, 141, 152, 154, 164, 175, 184, 188, 197, 200, 202, 231, 234, 236, 239, 248, 259, 274, 286, 288, 298, 312, 316, 324, 325, 339, 355, 360, 366, 389, 392, 401, 413, 430, 440, 444, 453, 462, 464, 481, 495, 514, 516, 529, 546, 556, 626, 677, 699, 744, 748], "q = (1, 0, 0)": [77, 95, 95, 97, 115, 115, 127, 149, 152, 164, 167, 170, 172, 178, 195, 202, 208, 225, 235, 239, 245, 258, 262, 284, 291, 293, 301, 314, 321, 326, 328, 329, 350, 364, 370, 382, 391, 397, 411, 426, 450, 452, 460, 462, 465, 466, 504, 504, 529, 532, 538, 555, 658, 677, 690, 732, 763]}, "dispersion_cm-1": {"(ζ, 0, 0)": {"ζ = 0": [0, 0, 0, 97, 114, 117, 136, 150, 152, 155, 168, 176, 185, 187, 190, 191, 200, 238, 247, 247, 257, 266, 267, 284, 289, 290, 299, 304, 311, 324, 333, 351, 354, 355, 374, 376, 387, 398, 413, 417, 442, 455, 456, 459, 465, 481, 488, 511, 525, 529, 567, 591, 651, 659, 685, 731, 759], "ζ = 1/2*": [48, 53, 96, 98, 108, 124, 126, 130, 153, 158, 170, 172, 178, 183, 193, 201, 205, 228, 239, 245, 256, 258, 264, 286, 292, 292, 307, 310, 311, 320, 329, 342, 347, 365, 376, 381, 388, 399, 407, 427, 437, 451, 460, 463, 465, 472, 496, 511, 519, 540, 556, 563, 658, 669, 689, 730, 762], "ζ = 1": [77, 95, 95, 97, 115, 115, 127, 149, 152, 164, 167, 170, 172, 178, 195, 202, 208, 225, 235, 239, 245, 258, 262, 284, 291, 293, 301, 314, 321, 326, 328, 329, 350, 364, 370, 382, 391, 397, 411, 426, 450, 452, 460, 462, 465, 466, 504, 504, 529, 532, 538, 555, 658, 677, 690, 732, 763]}, "(0, ζ, 0)": {"ζ = 0": [0, 0, 0, 98, 114, 117, 136, 152, 152, 153, 170, 176, 182, 187, 188, 191, 200, 227, 247, 247, 253, 267, 270, 289, 290, 297, 304, 305, 309, 333, 341, 345, 354, 374, 376, 376, 377, 391, 398, 417, 425, 442, 459, 465, 468, 488, 492, 511, 529, 556, 558, 591, 599, 662, 685, 698, 759], "ζ = 1/2*": [69, 91, 94, 111, 112, 114, 119, 126, 148, 153, 155, 168, 184, 188, 189, 190, 209, 234, 239, 240, 248, 263, 273, 289, 292, 319, 321, 326, 328, 338, 357, 362, 368, 369, 375, 386, 387, 394, 403, 418, 420, 432, 437, 440, 453, 453, 493, 512, 520, 540, 546, 574, 651, 659, 667, 687, 713], "ζ = 1": [77, 95, 95, 97, 115, 115, 127, 149, 152, 164, 167, 170, 172, 178, 195, 202, 208, 225, 235, 239, 245, 258, 262, 284, 291, 293, 301, 314, 321, 326, 328, 329, 350, 364, 370, 382, 391, 397, 411, 426, 450, 452, 460, 462, 465, 466, 504, 504, 529, 532, 538, 555, 658, 677, 690, 732, 763]}, "(0, 0, ζ)": {"ζ = 0": [0, 0, 0, 97, 115, 117, 136, 150, 152, 155, 168, 176, 182, 187, 189, 191, 200, 232, 247, 247, 257, 262, 267, 284, 289, 297, 299, 304, 324, 333, 341, 351, 352, 354, 374, 376, 387, 398, 404, 417, 442, 456, 459, 465, 468, 488, 491, 501, 511, 529, 556, 591, 599, 651, 685, 733, 759], "ζ = 1/4*": [38, 44, 80, 91, 112, 120, 134, 140, 150, 150, 167, 170, 178, 187, 188, 206, 212, 223, 246, 250, 257, 258, 262, 285, 289, 296, 300, 309, 325, 330, 336, 350, 351, 360, 367, 378, 386, 399, 400, 416, 447, 453, 462, 464, 466, 488, 495, 501, 511, 533, 553, 590, 604, 651, 667, 742, 758], "ζ = 1/2": [68, 74, 76, 91, 124, 128, 136, 137, 144, 155, 162, 165, 172, 188, 189, 195, 211, 236, 238, 248, 256, 259, 262, 285, 289, 294, 301, 317, 324, 328, 333, 350, 351, 359, 364, 380, 385, 394, 402, 415, 451, 451, 463, 463, 465, 488, 496, 507, 508, 540, 547, 590, 611, 649, 651, 747, 756]}}, "density_of_states": {"bin_width_cm-1": 40, "percent_of_modes": [0, 2, 7, 10, 9, 7, 7, 9, 8, 9, 7, 8, 4, 5, 1, 2, 3, 2, 2, 0]}, "mean_frequency_cm-1": 336, "mean_frequency_by_element_cm-1": {"Y": 186, "Nb": 235, "O": 416}, "debye_temperature_of_the_mean_frequency_K": 645, "widest_gap_cm-1": 0, "zero_point_energy_meV_per_atom": 62.6, "vibrational_free_energy_meV_per_atom": {"50 K": 62, "100 K": 61, "200 K": 52, "298 K": 36, "600 K": -52, "1000 K": -223}, "vibrational_entropy_J_per_K_mol_atoms": {"50 K": 1.0, "100 K": 4.4, "200 K": 12.5, "298 K": 19.6, "600 K": 34.9, "1000 K": 47.1}, "isochoric_heat_capacity_J_per_K_mol_atoms": {"50 K": 2.5, "100 K": 7.8, "200 K": 15.8, "298 K": 19.7, "600 K": 23.4, "1000 K": 24.3}, "isochoric_specific_heat_at_298_K_J_per_g_K": 0.454, "mean_on_site_force_constant_N_per_m": {"Y": 217, "Nb": 432, "O": 184}, "rms_displacement_along_one_axis_at_298_K_Å": {"Y": 0.066, "Nb": 0.068, "O": 0.078}, "rms_displacement_along_one_axis_at_0_K_Å": {"Y": 0.035, "Nb": 0.034, "O": 0.055}, "rms_displacement_by_axis_at_298_K_Å": {"Y": {"a": 0.064, "b": 0.068, "c": 0.065}, "Nb": {"a": 0.059, "b": 0.079, "c": 0.065}, "O": {"a": 0.08, "b": 0.075, "c": 0.08}}}, "structure": {"cell": {"a": 12.322, "b": 5.88, "c": 7.391, "beta": 107.58}, "sites": [["Y", "2a", 0, 0, 0], ["Y", "4i", 0.3021, 0, 0.1372], ["Y", "4i", 0.3095, 0, 0.6753], ["Nb", "4h", 0, 0.2369, 0.5], ["O", "4i", 0.0007, 0, 0.3043], ["O", "4i", 0.4993, 0, 0.6903], ["O", "8j", 0.1541, 0.2509, 0.074], ["O", "8j", 0.1652, 0.2652, 0.5846]], "relaxed_in": "r²SCAN", "starting_structure": "a calculated one from the Alexandria database"}, "ground_state": {"method": "r²SCAN", "program": "dft", "energy_above_hull_meV_per_atom": 17, "magnetic_order": "antiferromagnetic"}, "notes_on_the_results": {"notes": ["The optical frequencies at Γ are without the shift of the longitudinal modes, which takes none above the highest.", "The zone's boundary is listed only where a wave doubles the cell. The softest mode there has 68% of its kinetic energy on Nb, 17% on Y and 15% on O.", "The spectrum has no gap wider than 6 cm⁻¹.", "The forces are those of its calculated antiferromagnetic order at 0 K.", "The remaining notes are on the crystal's structure and ground state.", "Where a spin is spread over several atoms, as here, the gap in r²SCAN was typically about half of HSE06's in our tests."]}, "run_times": {"this_property": ["r²SCAN single point, 271 runs (spin-polarised): from 2.0 min (38 atoms, 144 k-points) to 9.7 min (76 atoms, 72 k-points) on 16 vCPUs, summing to 21 h.", "PBEsol+U single point, 2 runs (38 atoms, spin-polarised): 12 s (24 k-points) and 40 s (80 k-points) on 16 vCPUs (AMD EPYC).", "PBEsol+U relaxation (38 atoms, 24 k-points, spin-polarised, 6 steps): 27 s on 16 vCPUs (AMD EPYC).", "PBEsol+U single point with band energies, 3 runs (38 atoms, 80 k-points, spin-polarised): from 46 s (bands at 15 k-points) to 74 s (bands at 107 k-points) on 16 vCPUs (AMD EPYC), summing to 3.1 min.", "PBEsol+U DFPT permittivity and Born charges with their ground state (38 atoms, 60 k-points, 96-point k-mesh for the field's response in a reduced basis, spin-polarised): 10 min on 32 vCPUs (AMD EPYC).", "phonopy, phonon spectrum and thermal properties from given force constants (19 atoms): 8 s on 4 vCPUs (AMD EPYC).", "phonopy, phonon density of states from given force constants (19 atoms): 4 s on 4 vCPUs (AMD EPYC).", "phonopy, phonon dispersion from given force constants (19 atoms): 2 s on 4 vCPUs (AMD EPYC).", "Together these used 345 vCPU-hours."]}}